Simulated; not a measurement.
{"series": "A molecule breaks one of a surface atom's bonds (the proton's relay: none; the surface: Si₀.₅Ge₀.₅(100)-(2×1), with one H on each dimer atom; the site: 2; the bond: to *GeH (a dimer bond); the atom's end groups: H; the atom's bonds to the solid: 3)", "what_changes": "the etchant", "about": "These values are gathered from the members' own records, and the series may have further members that aren't given here. A pair of members is compared in the methods that have both. The methods disagree on it if two put it in opposite orders, each by more than any stated margin, and it's otherwise too close to tell if one is within that margin. Signs are counted likewise. A percentage is null where the mean size is within the margin. Agreement between methods doesn't show that they're right.", "quantities": [{"quantity": "the barrier from the lowest earlier minimum on the surface to the saddle, in eV", "methods_and_checks": [{"for": ["Cl₂"], "about": "Plane-wave PAW DFT on slabs in the DFT code, with no zero-point terms. A learned potential proposed the structures, r²SCAN+rVV10 converged them, and any other method is a single point on those. Where 17 saddles from the same search were set against experiments, mostly for small molecules on silicon and metals, r²SCAN+rVV10's energy from the gas was off by 0.38 eV on average (70% of their mean size), and too low in 16. Against seven measured activation energies of eliminations from silanes, halodisilanes and germanes in the gas, r²SCAN+rVV10 with zero-point terms was off by 0.18 eV on average (8%), and missed our mark on the changes between like reactions (0.28 eV off, or about 100% of their mean size). On those molecules ωB97M-V (7%) and CCSD(T) (5%) met our marks. The highest step of one atom's removal didn't predict the measured activation energies of eight whole etches of Si and SiO₂, and missed our mark. Three of those, all by halogens or their atoms, had a stage for which no path to a stable product was found, and the other five were off by 0.8 eV on average (about 80%). RPBE has no dispersion term, so can put a state that dispersion binds, as it does a large adsorbed molecule, far too high. The methods' agreement is therefore also counted without it. A value “on a cluster” is a hybrid's on the slab, corrected to the named method on a cluster that is cut from it, and so isn't independent of that hybrid's."}, {"for": ["F₂", "HCl", "HF", "H₂O", "H₂O₂"], "about": "Plane-wave PAW DFT on slabs in the DFT code, with no zero-point terms. A learned potential proposed the structures, r²SCAN+rVV10 converged them, and any other method is a single point on those. Where 17 saddles from the same search were set against experiments, mostly for small molecules on silicon and metals, r²SCAN+rVV10's energy from the gas was off by 0.38 eV on average (70% of their mean size), and too low in 16. Against seven measured activation energies of eliminations from silanes, halodisilanes and germanes in the gas, r²SCAN+rVV10 with zero-point terms was off by 0.18 eV on average (8%), and missed our mark on the changes between like reactions (0.28 eV off, or about 100% of their mean size). On those molecules ωB97M-V (7%) and CCSD(T) (5%) met our marks. The highest step of one atom's removal didn't predict the measured activation energies of eight whole etches of Si and SiO₂, and missed our mark. Three of those, all by halogens or their atoms, had a stage for which no path to a stable product was found, and the other five were off by 0.8 eV on average (about 80%). RPBE has no dispersion term, so can put a state that dispersion binds, as it does a large adsorbed molecule, far too high. The methods' agreement is therefore also counted without it."}], "members": [{"member": "Cl₂", "note": "Its own record lists a doubt.", "r²SCAN+rVV10": 0.34, "HSE06-D3(BJ)": 0.53, "rev-vdW-DF2": 0.26, "RPBE": 0.36, "ωB97M-V on a cluster": 0.76}, {"member": "F₂", "note": "No path was found. A search for the etchant's first reaction there has a record of its own."}, {"member": "HCl", "note": "No path was found."}, {"member": "HF", "note": "Its own record lists a doubt.", "r²SCAN+rVV10": 1.46, "HSE06-D3(BJ)": 1.55, "rev-vdW-DF2": 1.32, "RPBE": 1.39, "ωB97M-V": 1.62}, {"member": "H₂O", "note": "Its own record lists a doubt.", "r²SCAN+rVV10": 1.21, "HSE06-D3(BJ)": 1.24, "rev-vdW-DF2": 1.1, "RPBE": 1.21, "ωB97M-V": 1.33}, {"member": "H₂O₂", "note": "No path was found. A search for the etchant's first reaction there has a record of its own."}], "agreement": {"margin": 0.03, "all methods but RPBE and ωB97M-V on a cluster": {"on_each_member's_sign": {"agree": 3, "disagree": 0}, "on_each_pair's_order": {"agree": 3, "disagree": 0}}, "all methods": {"on_each_member's_sign": {"agree": 3, "disagree": 0}, "on_each_pair's_order": {"agree": 3, "disagree": 0}}, "HSE06-D3(BJ) against r²SCAN+rVV10": {"on_each_member's_sign": {"agree": 3, "disagree": 0}, "on_each_pair's_order": {"agree": 3, "disagree": 0}, "mean_difference": 0.103, "mean_absolute_difference_as_percent_of_the_mean_size": 10.3, "mean_absolute_difference_in_changes_between_members_as_percent_of_their_mean_size": 14.3}, "rev-vdW-DF2 against r²SCAN+rVV10": {"on_each_member's_sign": {"agree": 3, "disagree": 0}, "on_each_pair's_order": {"agree": 3, "disagree": 0}, "mean_difference": -0.11, "mean_absolute_difference_as_percent_of_the_mean_size": 11.0, "mean_absolute_difference_in_changes_between_members_as_percent_of_their_mean_size": 5.4}, "ωB97M-V against r²SCAN+rVV10": {"on_each_member's_sign": {"agree": 2, "disagree": 0}, "on_each_pair's_order": {"agree": 1, "disagree": 0}, "mean_difference": 0.14, "mean_absolute_difference_as_percent_of_the_mean_size": 10.5, "mean_absolute_difference_in_changes_between_members_as_percent_of_their_mean_size": 16.0}, "RPBE against r²SCAN+rVV10": {"on_each_member's_sign": {"agree": 3, "disagree": 0}, "on_each_pair's_order": {"agree": 3, "disagree": 0}, "mean_difference": -0.0167, "mean_absolute_difference_as_percent_of_the_mean_size": 3.0, "mean_absolute_difference_in_changes_between_members_as_percent_of_their_mean_size": 8.0}}}, {"quantity": "the largest rise on the whole way from the reactants to the products, any desorption included, in eV", "methods_and_checks": [{"for": ["Cl₂"], "about": "Plane-wave PAW DFT on slabs in the DFT code, with no zero-point terms. A learned potential proposed the structures, r²SCAN+rVV10 converged them, and any other method is a single point on those. Where 17 saddles from the same search were set against experiments, mostly for small molecules on silicon and metals, r²SCAN+rVV10's energy from the gas was off by 0.38 eV on average (70% of their mean size), and too low in 16. Against seven measured activation energies of eliminations from silanes, halodisilanes and germanes in the gas, r²SCAN+rVV10 with zero-point terms was off by 0.18 eV on average (8%), and missed our mark on the changes between like reactions (0.28 eV off, or about 100% of their mean size). On those molecules ωB97M-V (7%) and CCSD(T) (5%) met our marks. The highest step of one atom's removal didn't predict the measured activation energies of eight whole etches of Si and SiO₂, and missed our mark. Three of those, all by halogens or their atoms, had a stage for which no path to a stable product was found, and the other five were off by 0.8 eV on average (about 80%). RPBE has no dispersion term, so can put a state that dispersion binds, as it does a large adsorbed molecule, far too high. The methods' agreement is therefore also counted without it. A value “on a cluster” is a hybrid's on the slab, corrected to the named method on a cluster that is cut from it, and so isn't independent of that hybrid's."}, {"for": ["F₂", "HCl", "HF", "H₂O", "H₂O₂"], "about": "Plane-wave PAW DFT on slabs in the DFT code, with no zero-point terms. A learned potential proposed the structures, r²SCAN+rVV10 converged them, and any other method is a single point on those. Where 17 saddles from the same search were set against experiments, mostly for small molecules on silicon and metals, r²SCAN+rVV10's energy from the gas was off by 0.38 eV on average (70% of their mean size), and too low in 16. Against seven measured activation energies of eliminations from silanes, halodisilanes and germanes in the gas, r²SCAN+rVV10 with zero-point terms was off by 0.18 eV on average (8%), and missed our mark on the changes between like reactions (0.28 eV off, or about 100% of their mean size). On those molecules ωB97M-V (7%) and CCSD(T) (5%) met our marks. The highest step of one atom's removal didn't predict the measured activation energies of eight whole etches of Si and SiO₂, and missed our mark. Three of those, all by halogens or their atoms, had a stage for which no path to a stable product was found, and the other five were off by 0.8 eV on average (about 80%). RPBE has no dispersion term, so can put a state that dispersion binds, as it does a large adsorbed molecule, far too high. The methods' agreement is therefore also counted without it."}], "members": [{"member": "Cl₂", "note": "Its own record lists a doubt.", "r²SCAN+rVV10": 0.34, "HSE06-D3(BJ)": 0.53, "rev-vdW-DF2": 0.26, "RPBE": 0.43, "ωB97M-V on a cluster": 0.76}, {"member": "F₂", "note": "No path was found. A search for the etchant's first reaction there has a record of its own."}, {"member": "HCl", "note": "No path was found."}, {"member": "HF", "note": "Its own record lists a doubt.", "r²SCAN+rVV10": 1.46, "HSE06-D3(BJ)": 1.55, "rev-vdW-DF2": 1.32, "RPBE": 1.43, "ωB97M-V": 1.62}, {"member": "H₂O", "note": "Its own record lists a doubt.", "r²SCAN+rVV10": 1.21, "HSE06-D3(BJ)": 1.24, "rev-vdW-DF2": 1.1, "RPBE": 1.3, "ωB97M-V": 1.33}, {"member": "H₂O₂", "note": "No path was found. A search for the etchant's first reaction there has a record of its own."}], "agreement": {"margin": 0.03, "all methods but RPBE and ωB97M-V on a cluster": {"on_each_member's_sign": {"agree": 3, "disagree": 0}, "on_each_pair's_order": {"agree": 3, "disagree": 0}}, "all methods": {"on_each_member's_sign": {"agree": 3, "disagree": 0}, "on_each_pair's_order": {"agree": 3, "disagree": 0}}, "HSE06-D3(BJ) against r²SCAN+rVV10": {"on_each_member's_sign": {"agree": 3, "disagree": 0}, "on_each_pair's_order": {"agree": 3, "disagree": 0}, "mean_difference": 0.103, "mean_absolute_difference_as_percent_of_the_mean_size": 10.3, "mean_absolute_difference_in_changes_between_members_as_percent_of_their_mean_size": 14.3}, "rev-vdW-DF2 against r²SCAN+rVV10": {"on_each_member's_sign": {"agree": 3, "disagree": 0}, "on_each_pair's_order": {"agree": 3, "disagree": 0}, "mean_difference": -0.11, "mean_absolute_difference_as_percent_of_the_mean_size": 11.0, "mean_absolute_difference_in_changes_between_members_as_percent_of_their_mean_size": 5.4}, "ωB97M-V against r²SCAN+rVV10": {"on_each_member's_sign": {"agree": 2, "disagree": 0}, "on_each_pair's_order": {"agree": 1, "disagree": 0}, "mean_difference": 0.14, "mean_absolute_difference_as_percent_of_the_mean_size": 10.5, "mean_absolute_difference_in_changes_between_members_as_percent_of_their_mean_size": 16.0}, "RPBE against r²SCAN+rVV10": {"on_each_member's_sign": {"agree": 3, "disagree": 0}, "on_each_pair's_order": {"agree": 3, "disagree": 0}, "mean_difference": 0.05, "mean_absolute_difference_as_percent_of_the_mean_size": 7.0, "mean_absolute_difference_in_changes_between_members_as_percent_of_their_mean_size": 10.7}}}, {"quantity": "the saddle's energy from the gas, in eV", "methods_and_checks": [{"for": ["Cl₂"], "about": "Plane-wave PAW DFT on slabs in the DFT code, with no zero-point terms. A learned potential proposed the structures, r²SCAN+rVV10 converged them, and any other method is a single point on those. Where 17 saddles from the same search were set against experiments, mostly for small molecules on silicon and metals, r²SCAN+rVV10's energy from the gas was off by 0.38 eV on average (70% of their mean size), and too low in 16. Against seven measured activation energies of eliminations from silanes, halodisilanes and germanes in the gas, r²SCAN+rVV10 with zero-point terms was off by 0.18 eV on average (8%), and missed our mark on the changes between like reactions (0.28 eV off, or about 100% of their mean size). On those molecules ωB97M-V (7%) and CCSD(T) (5%) met our marks. The highest step of one atom's removal didn't predict the measured activation energies of eight whole etches of Si and SiO₂, and missed our mark. Three of those, all by halogens or their atoms, had a stage for which no path to a stable product was found, and the other five were off by 0.8 eV on average (about 80%). RPBE has no dispersion term, so can put a state that dispersion binds, as it does a large adsorbed molecule, far too high. The methods' agreement is therefore also counted without it. A value “on a cluster” is a hybrid's on the slab, corrected to the named method on a cluster that is cut from it, and so isn't independent of that hybrid's."}, {"for": ["F₂", "HCl", "HF", "H₂O", "H₂O₂"], "about": "Plane-wave PAW DFT on slabs in the DFT code, with no zero-point terms. A learned potential proposed the structures, r²SCAN+rVV10 converged them, and any other method is a single point on those. Where 17 saddles from the same search were set against experiments, mostly for small molecules on silicon and metals, r²SCAN+rVV10's energy from the gas was off by 0.38 eV on average (70% of their mean size), and too low in 16. Against seven measured activation energies of eliminations from silanes, halodisilanes and germanes in the gas, r²SCAN+rVV10 with zero-point terms was off by 0.18 eV on average (8%), and missed our mark on the changes between like reactions (0.28 eV off, or about 100% of their mean size). On those molecules ωB97M-V (7%) and CCSD(T) (5%) met our marks. The highest step of one atom's removal didn't predict the measured activation energies of eight whole etches of Si and SiO₂, and missed our mark. Three of those, all by halogens or their atoms, had a stage for which no path to a stable product was found, and the other five were off by 0.8 eV on average (about 80%). RPBE has no dispersion term, so can put a state that dispersion binds, as it does a large adsorbed molecule, far too high. The methods' agreement is therefore also counted without it."}], "members": [{"member": "Cl₂", "note": "Its own record lists a doubt.", "r²SCAN+rVV10": 0.03, "HSE06-D3(BJ)": 0.23, "rev-vdW-DF2": -0.08, "RPBE": 0.43, "ωB97M-V on a cluster": 0.61}, {"member": "F₂", "note": "No path was found. A search for the etchant's first reaction there has a record of its own."}, {"member": "HCl", "note": "No path was found."}, {"member": "HF", "note": "Its own record lists a doubt.", "r²SCAN+rVV10": 1.23, "HSE06-D3(BJ)": 1.35, "rev-vdW-DF2": 1.13, "RPBE": 1.43, "ωB97M-V": 1.4}, {"member": "H₂O", "note": "Its own record lists a doubt.", "r²SCAN+rVV10": 0.95, "HSE06-D3(BJ)": 1.0, "rev-vdW-DF2": 0.88, "RPBE": 1.3, "ωB97M-V": 1.05}, {"member": "H₂O₂", "note": "No path was found. A search for the etchant's first reaction there has a record of its own."}], "agreement": {"margin": 0.03, "all methods but RPBE and ωB97M-V on a cluster": {"on_each_member's_sign": {"agree": 2, "disagree": 1}, "on_each_pair's_order": {"agree": 3, "disagree": 0}}, "all methods": {"on_each_member's_sign": {"agree": 2, "disagree": 1}, "on_each_pair's_order": {"agree": 3, "disagree": 0}}, "HSE06-D3(BJ) against r²SCAN+rVV10": {"on_each_member's_sign": {"agree": 2, "disagree": 0, "too_close_to_tell": 1}, "on_each_pair's_order": {"agree": 3, "disagree": 0}, "mean_difference": 0.123, "mean_absolute_difference_as_percent_of_the_mean_size": 16.7, "mean_absolute_difference_in_changes_between_members_as_percent_of_their_mean_size": 12.5}, "rev-vdW-DF2 against r²SCAN+rVV10": {"on_each_member's_sign": {"agree": 2, "disagree": 0, "too_close_to_tell": 1}, "on_each_pair's_order": {"agree": 3, "disagree": 0}, "mean_difference": -0.0933, "mean_absolute_difference_as_percent_of_the_mean_size": 12.7, "mean_absolute_difference_in_changes_between_members_as_percent_of_their_mean_size": 3.3}, "ωB97M-V against r²SCAN+rVV10": {"on_each_member's_sign": {"agree": 2, "disagree": 0}, "on_each_pair's_order": {"agree": 1, "disagree": 0}, "mean_difference": 0.135, "mean_absolute_difference_as_percent_of_the_mean_size": 12.4, "mean_absolute_difference_in_changes_between_members_as_percent_of_their_mean_size": 25.0}, "RPBE against r²SCAN+rVV10": {"on_each_member's_sign": {"agree": 2, "disagree": 0, "too_close_to_tell": 1}, "on_each_pair's_order": {"agree": 3, "disagree": 0}, "mean_difference": 0.317, "mean_absolute_difference_as_percent_of_the_mean_size": 43.0, "mean_absolute_difference_in_changes_between_members_as_percent_of_their_mean_size": 16.7}}}, {"quantity": "the adsorption energy, in eV", "methods_and_checks": [{"for": ["Cl₂"], "about": "Plane-wave PAW DFT on slabs in the DFT code, with no zero-point terms. A learned potential proposed the structures, r²SCAN+rVV10 converged them, and any other method is a single point on those. Where 17 saddles from the same search were set against experiments, mostly for small molecules on silicon and metals, r²SCAN+rVV10's energy from the gas was off by 0.38 eV on average (70% of their mean size), and too low in 16. Against seven measured activation energies of eliminations from silanes, halodisilanes and germanes in the gas, r²SCAN+rVV10 with zero-point terms was off by 0.18 eV on average (8%), and missed our mark on the changes between like reactions (0.28 eV off, or about 100% of their mean size). On those molecules ωB97M-V (7%) and CCSD(T) (5%) met our marks. The highest step of one atom's removal didn't predict the measured activation energies of eight whole etches of Si and SiO₂, and missed our mark. Three of those, all by halogens or their atoms, had a stage for which no path to a stable product was found, and the other five were off by 0.8 eV on average (about 80%). RPBE has no dispersion term, so can put a state that dispersion binds, as it does a large adsorbed molecule, far too high. The methods' agreement is therefore also counted without it. A value “on a cluster” is a hybrid's on the slab, corrected to the named method on a cluster that is cut from it, and so isn't independent of that hybrid's."}, {"for": ["HCl", "HF", "H₂O", "H₂O₂"], "about": "Plane-wave PAW DFT on slabs in the DFT code, with no zero-point terms. A learned potential proposed the structures, r²SCAN+rVV10 converged them, and any other method is a single point on those. Where 17 saddles from the same search were set against experiments, mostly for small molecules on silicon and metals, r²SCAN+rVV10's energy from the gas was off by 0.38 eV on average (70% of their mean size), and too low in 16. Against seven measured activation energies of eliminations from silanes, halodisilanes and germanes in the gas, r²SCAN+rVV10 with zero-point terms was off by 0.18 eV on average (8%), and missed our mark on the changes between like reactions (0.28 eV off, or about 100% of their mean size). On those molecules ωB97M-V (7%) and CCSD(T) (5%) met our marks. The highest step of one atom's removal didn't predict the measured activation energies of eight whole etches of Si and SiO₂, and missed our mark. Three of those, all by halogens or their atoms, had a stage for which no path to a stable product was found, and the other five were off by 0.8 eV on average (about 80%). RPBE has no dispersion term, so can put a state that dispersion binds, as it does a large adsorbed molecule, far too high. The methods' agreement is therefore also counted without it."}], "members": [{"member": "Cl₂", "note": "Its own record lists a doubt.", "r²SCAN+rVV10": -0.3, "HSE06-D3(BJ)": -0.3, "rev-vdW-DF2": -0.33, "RPBE": 0.07, "ωB97M-V on a cluster": -0.15}, {"member": "HCl", "note": "Its own record lists a doubt.", "r²SCAN+rVV10": -0.16, "HSE06-D3(BJ)": -0.2, "rev-vdW-DF2": -0.15, "RPBE": 0.08, "ωB97M-V": -0.17}, {"member": "HF", "note": "Its own record lists a doubt.", "r²SCAN+rVV10": -0.24, "HSE06-D3(BJ)": -0.19, "rev-vdW-DF2": -0.19, "RPBE": 0.04, "ωB97M-V": -0.21}, {"member": "H₂O", "note": "Its own record lists a doubt.", "r²SCAN+rVV10": -0.26, "HSE06-D3(BJ)": -0.24, "rev-vdW-DF2": -0.22, "RPBE": 0.09, "ωB97M-V": -0.27}, {"member": "H₂O₂", "note": "Its own record lists a doubt. A search for the etchant's first reaction there has a record of its own.", "r²SCAN+rVV10": -0.32, "HSE06-D3(BJ)": -0.28, "rev-vdW-DF2": -0.28, "RPBE": 0.11, "ωB97M-V": -0.31}], "agreement": {"margin": 0.03, "all methods but RPBE and ωB97M-V on a cluster": {"on_each_member's_sign": {"agree": 5, "disagree": 0}, "on_each_pair's_order": {"agree": 7, "disagree": 0, "too_close_to_tell": 3}}, "all methods": {"on_each_member's_sign": {"agree": 0, "disagree": 5}, "on_each_pair's_order": {"agree": 0, "disagree": 2, "too_close_to_tell": 8}}, "HSE06-D3(BJ) against r²SCAN+rVV10": {"on_each_member's_sign": {"agree": 5, "disagree": 0}, "on_each_pair's_order": {"agree": 7, "disagree": 0, "too_close_to_tell": 3}, "mean_difference": 0.014, "mean_absolute_difference_as_percent_of_the_mean_size": 11.7, "mean_absolute_difference_in_changes_between_members_as_percent_of_their_mean_size": 57.9}, "rev-vdW-DF2 against r²SCAN+rVV10": {"on_each_member's_sign": {"agree": 5, "disagree": 0}, "on_each_pair's_order": {"agree": 8, "disagree": 0, "too_close_to_tell": 2}, "mean_difference": 0.022, "mean_absolute_difference_as_percent_of_the_mean_size": 13.3, "mean_absolute_difference_in_changes_between_members_as_percent_of_their_mean_size": 50.0}, "ωB97M-V against r²SCAN+rVV10": {"on_each_member's_sign": {"agree": 4, "disagree": 0}, "on_each_pair's_order": {"agree": 5, "disagree": 0, "too_close_to_tell": 1}, "mean_difference": 0.005, "mean_absolute_difference_as_percent_of_the_mean_size": 6.1, "mean_absolute_difference_in_changes_between_members_as_percent_of_their_mean_size": 28.0}, "RPBE against r²SCAN+rVV10": {"on_each_member's_sign": {"agree": 0, "disagree": 5}, "on_each_pair's_order": {"agree": 1, "disagree": 1, "too_close_to_tell": 8}, "mean_difference": 0.334, "mean_absolute_difference_as_percent_of_the_mean_size": 130.5, "mean_absolute_difference_in_changes_between_members_as_percent_of_their_mean_size": 123.7}}}, {"quantity": "the reaction energy, in eV", "methods_and_checks": [{"for": ["Cl₂"], "about": "Plane-wave PAW DFT on slabs in the DFT code, with no zero-point terms. A learned potential proposed the structures, r²SCAN+rVV10 converged them, and any other method is a single point on those. Where 17 saddles from the same search were set against experiments, mostly for small molecules on silicon and metals, r²SCAN+rVV10's energy from the gas was off by 0.38 eV on average (70% of their mean size), and too low in 16. Against seven measured activation energies of eliminations from silanes, halodisilanes and germanes in the gas, r²SCAN+rVV10 with zero-point terms was off by 0.18 eV on average (8%), and missed our mark on the changes between like reactions (0.28 eV off, or about 100% of their mean size). On those molecules ωB97M-V (7%) and CCSD(T) (5%) met our marks. The highest step of one atom's removal didn't predict the measured activation energies of eight whole etches of Si and SiO₂, and missed our mark. Three of those, all by halogens or their atoms, had a stage for which no path to a stable product was found, and the other five were off by 0.8 eV on average (about 80%). RPBE has no dispersion term, so can put a state that dispersion binds, as it does a large adsorbed molecule, far too high. The methods' agreement is therefore also counted without it. A value “on a cluster” is a hybrid's on the slab, corrected to the named method on a cluster that is cut from it, and so isn't independent of that hybrid's."}, {"for": ["F₂", "HCl", "HF", "H₂O", "H₂O₂"], "about": "Plane-wave PAW DFT on slabs in the DFT code, with no zero-point terms. A learned potential proposed the structures, r²SCAN+rVV10 converged them, and any other method is a single point on those. Where 17 saddles from the same search were set against experiments, mostly for small molecules on silicon and metals, r²SCAN+rVV10's energy from the gas was off by 0.38 eV on average (70% of their mean size), and too low in 16. Against seven measured activation energies of eliminations from silanes, halodisilanes and germanes in the gas, r²SCAN+rVV10 with zero-point terms was off by 0.18 eV on average (8%), and missed our mark on the changes between like reactions (0.28 eV off, or about 100% of their mean size). On those molecules ωB97M-V (7%) and CCSD(T) (5%) met our marks. The highest step of one atom's removal didn't predict the measured activation energies of eight whole etches of Si and SiO₂, and missed our mark. Three of those, all by halogens or their atoms, had a stage for which no path to a stable product was found, and the other five were off by 0.8 eV on average (about 80%). RPBE has no dispersion term, so can put a state that dispersion binds, as it does a large adsorbed molecule, far too high. The methods' agreement is therefore also counted without it."}], "members": [{"member": "Cl₂", "note": "Its own record lists a doubt. It's to the lowest product found. The path's own is -3.28 eV in r²SCAN+rVV10. ", "r²SCAN+rVV10": -3.45, "HSE06-D3(BJ)": -3.46, "rev-vdW-DF2": -3.2, "RPBE": -2.61, "ωB97M-V on a cluster": -3.52}, {"member": "F₂", "note": "Its own record lists a doubt. A search for the etchant's first reaction there has a record of its own. It's to the lowest product found. The first search's product gives -7.13 eV in r²SCAN+rVV10.", "r²SCAN+rVV10": -7.21, "HSE06-D3(BJ)": -7.05, "rev-vdW-DF2": -6.88, "RPBE": -6.36, "ωB97M-V": -7.3}, {"member": "HCl", "note": "Its own record lists a doubt.", "r²SCAN+rVV10": -0.89, "HSE06-D3(BJ)": -0.89, "rev-vdW-DF2": -0.81, "RPBE": -0.38, "ωB97M-V": -0.96}, {"member": "HF", "note": "Its own record lists a doubt.", "r²SCAN+rVV10": -1.19, "HSE06-D3(BJ)": -1.03, "rev-vdW-DF2": -1.07, "RPBE": -0.71, "ωB97M-V": -1.22}, {"member": "H₂O", "note": "Its own record lists a doubt. It's to the lowest product found. The path's own is -0.73 eV in r²SCAN+rVV10.", "r²SCAN+rVV10": -0.79, "HSE06-D3(BJ)": -0.68, "rev-vdW-DF2": -0.7, "RPBE": -0.27, "ωB97M-V": -0.81}, {"member": "H₂O₂", "note": "Its own record lists a doubt. A search for the etchant's first reaction there has a record of its own.", "r²SCAN+rVV10": -4.71, "HSE06-D3(BJ)": -4.58, "rev-vdW-DF2": -4.44, "RPBE": -3.85, "ωB97M-V": -4.74}], "agreement": {"margin": 0.03, "all methods but RPBE and ωB97M-V on a cluster": {"on_each_member's_sign": {"agree": 6, "disagree": 0}, "on_each_pair's_order": {"agree": 15, "disagree": 0}}, "all methods": {"on_each_member's_sign": {"agree": 6, "disagree": 0}, "on_each_pair's_order": {"agree": 15, "disagree": 0}}, "HSE06-D3(BJ) against r²SCAN+rVV10": {"on_each_member's_sign": {"agree": 6, "disagree": 0}, "on_each_pair's_order": {"agree": 15, "disagree": 0}, "mean_difference": 0.0917, "mean_absolute_difference_as_percent_of_the_mean_size": 3.1, "mean_absolute_difference_in_changes_between_members_as_percent_of_their_mean_size": 2.9}, "rev-vdW-DF2 against r²SCAN+rVV10": {"on_each_member's_sign": {"agree": 6, "disagree": 0}, "on_each_pair's_order": {"agree": 15, "disagree": 0}, "mean_difference": 0.19, "mean_absolute_difference_as_percent_of_the_mean_size": 6.2, "mean_absolute_difference_in_changes_between_members_as_percent_of_their_mean_size": 4.2}, "ωB97M-V against r²SCAN+rVV10": {"on_each_member's_sign": {"agree": 5, "disagree": 0}, "on_each_pair's_order": {"agree": 10, "disagree": 0}, "mean_difference": -0.048, "mean_absolute_difference_as_percent_of_the_mean_size": 1.6, "mean_absolute_difference_in_changes_between_members_as_percent_of_their_mean_size": 1.1}, "RPBE against r²SCAN+rVV10": {"on_each_member's_sign": {"agree": 6, "disagree": 0}, "on_each_pair's_order": {"agree": 15, "disagree": 0}, "mean_difference": 0.677, "mean_absolute_difference_as_percent_of_the_mean_size": 22.3, "mean_absolute_difference_in_changes_between_members_as_percent_of_their_mean_size": 7.1}}}]}